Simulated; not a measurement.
{"formula": "CoZrF6", "space_group": "R-3m", "property": "band gap", "method": {"name": "HSE06, without phonons or spin–orbit coupling", "program": "dft", "known_error": "In our tests on 44 magnetic insulators of 3d metals, HSE06 missed the measured gap, mostly an edge of absorption, by 0.7 eV on average, and was usually too wide."}, "notes": ["Whether the gap is direct is judged in the zone of the magnetic cell, which is twice as large as the crystal's primitive cell and folds its bands.", "Excitations within a partly filled d shell can absorb light far below this gap.", "The remaining notes are on the crystal's structure and ground state.", "r²SCAN+U can choose the wrong magnetic order, or give one to a crystal that really has none.", "With a U, an order of the d orbitals can distort a crystal far more than it really does."], "structure": {"cell": {"a": 5.749, "c": 13.852}, "sites": [["Co", "3a", 0, 0, 0], ["Zr", "3b", 0, 0, 0.5], ["F", "18h", 0.165, 0.835, 0.5838]], "relaxed_in": "r²SCAN+U (U = 2.3 eV on Co)", "starting_structure": "a measured one from the Crystallography Open Database"}, "values": {"band_gap_eV": 5.03, "gap_type": "indirect", "least_direct_gap_eV": 5.12, "sizes_of_the_largest_moments_within_atomic_spheres_μB": {"Co": 2.67}}, "ground_state": {"method": "r²SCAN+U", "program": "dft", "energy_above_hull_meV_per_atom": 23, "band_gap_eV": 3.95, "magnetic_order": "antiferromagnetic"}, "notes_on_the_results": {"notes": ["The remaining notes are on the crystal's structure and ground state.", "The crystal's relaxation began in space group Fm-3m with 8 atoms in the primitive cell, and didn't keep that symmetry."]}, "run_times": {"this_property": ["HSE06 single point with band energies (16 atoms, 24 k-points, bands at 2 k-points, spin-polarised): 54 s on 16 vCPUs (AMD EPYC)."]}}